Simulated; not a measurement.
{"formula": "RbGaBP2O8(OH)", "space_group": "P2_1/c", "property": "Bader charges", "method": {"name": "r²SCAN, with Bader's analysis of the density", "program": "our DFT code", "known_error": "In our tests on over 100 crystals, our DFT code's and VASP's mean charges of an element differed by 0.01 e in the median, and by about 0.3 e at most, in perchlorates, where our DFT code's match a calculation with all the electrons."}, "notes": ["Sites are numbered by element in the order of the structure's list, and are given only where an element's atoms differ by 0.05 e or more.", "A Bader charge is not an oxidation state: in a salt it's usually smaller, and in an alloy it also counts how the atoms share the space.", "Our own script averages the atoms' charges, and gives any maximum of the density on a bond between two like atoms of a non-metal or metalloid to those atoms.", "The remaining notes are on the crystal's structure and ground state.", "The gap in r²SCAN is typically 20 to 30% too narrow, by our tests."], "values": {"mean_charges_e": {"Rb": 0.91, "Ga": 2.13, "H": 0.6, "B": 2.45, "P": 3.9, "O": -1.54}, "charges_of_unlike_sites_e": {"O1": -1.53, "O2": -1.54, "O3": -1.54, "O4": -1.61, "O5": -1.37, "O6": -1.54, "O7": -1.53, "O8": -1.62, "O9": -1.61}, "mean_basin_volumes_Å3": {"Rb": 26.5, "Ga": 6.7, "H": 3.0, "B": 1.1, "P": 2.7, "O": 15.2}}, "structure": {"cell": {"a": 9.356, "b": 8.375, "c": 9.569, "beta": 103.07}, "sites": [["Rb", "4e", 0.1898, 0.106, 0.0607], ["Ga", "4e", 0.2039, 0.6548, 0.934], ["H", "4e", 0.3957, 0.0668, 0.5036], ["B", "4e", 0.3339, 0.0553, 0.6979], ["P", "4e", 0.0711, 0.5628, 0.2075], ["P", "4e", 0.4172, 0.7367, 0.7222], ["O", "4e", 0.0782, 0.5136, 0.8035], ["O", "4e", 0.0812, 0.6606, 0.0758], ["O", "4e", 0.1026, 0.6593, 0.3467], ["O", "4e", 0.189, 0.0753, 0.7284], ["O", "4e", 0.3092, 0.0449, 0.5392], ["O", "4e", 0.3494, 0.6278, 0.8164], ["O", "4e", 0.3505, 0.7147, 0.5638], ["O", "4e", 0.4117, 0.5858, 0.2683], ["O", "4e", 0.4151, 0.2003, 0.7494]], "relaxed_in": "r²SCAN", "starting_structure": "a measured one from the Crystallography Open Database"}, "ground_state": {"method": "r²SCAN", "program": "our DFT code", "energy_above_hull_meV_per_atom": 0, "magnetic_order": "none"}, "run_times": {"this_property": ["Our DFT code, r²SCAN single point with Bader charges (60 atoms, 60 k-points): 2.0 min on 16 vCPUs (AMD EPYC)."]}}